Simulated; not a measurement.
{"film": "RuAl", "face": "RuAl(110)", "precursor": "Ru(Me-amd)2(CO)2", "co_reactants": ["Al(CH3CH(CH2)CH3)3"], "abbreviations": {"CH3CH(CH2)CH3": "isobutyl, C4H9", "HMe-amd": "N,N'-dimethylacetamidine, C4H10N2", "Me-amd": "N,N'-dimethylacetamidinate, C4H9N2"}, "about": "A calculated cycle of thermal atomic layer deposition (ALD), in growth on one face of the film itself, so it says nothing of nucleation on another material. Its values are calculated, and use a measurement only where they say so. The precursor and the process may never have been tried, and volatility wasn't calculated. * marks an adsorbed species, (g) a gas and (s) a solid. Formulas show which atoms are joined, and no multiple bonds.", "caveat": "In rev-vdW-DF2's tests of this slab with Cl, CO and an adatom, a finer k-mesh than the energies' moved an energy of adsorption by up to 0.007 eV (0.4%), a wider cell (where the site was the same) by 0.01 eV (0.6%), and more held layers by 0.05 eV (2.7%), where the percentages are of those energies' mean size. The clean slab has no moment in rev-vdW-DF2, but r²SCAN+rVV10 has a magnetic state that is 1 meV an atom lower, which isn't used.", "series": ["Thermal ALD on RuAl(110) with Al(CH3CH(CH2)CH3)3, in which the metal's precursor changes", "Thermal ALD on RuAl(110) from Ru(Me-amd)2(CO)2, in which the co-reactant changes", "Thermal ALD from Ru(Me-amd)2(CO)2 and Al(CH3CH(CH2)CH3)3, in which the film or its face changes"], "conditions": "Ru(Me-amd)2(CO)2 at 10 Pa for 2 s, then Al(CH3CH(CH2)CH3)3 at 100 Pa for 10 s, each followed by 5 s in vacuum.", "method": {"slab": "The slab was cut from the crystal at rev-vdW-DF2's lattice (a = 2.993 Å), and is 6.3 Å thick, with its lowest 50% of atoms held and Al and Ru outermost. In rev-vdW-DF2 its surface energy is 42% above that of the lowest face that was tried, (100), at chemical potentials midway between those of the film's equilibria with its two neighbouring solids.", "dft": "Plane-wave PAW DFT in our DFT code. Each adsorbed fragment and each step was calculated alone on a slab about 11 to 14 Å wide. Learned potentials proposed poses and paths, and rev-vdW-DF2 gave the structures and the adsorbates' harmonic vibrations. r²SCAN+rVV10, optB88-vdW and RPBE are single points on those. optB88-vdW is close kin to rev-vdW-DF2, so their agreement shows little. RPBE has no dispersion, and can leave a molecule unbound on those structures, which acts as a false barrier to its landing, so its kinetics means little for bulky precursors.", "network": "The steps were listed by rule: the loss of each ligand, the scissions of small fragments, chosen transfers of H and of ligands, and the ways to volatile products. A step outside that list may be faster. A metal complex or silane that any of our cycles doses is taken only in the pose in which it lands, even where a step makes it on the face. Some have a form that is lower by 0.2 to about 2 eV, so such a step can be far too slow. A larger ligand breaks down only by the one or two routes that a rough search with the learned potential PET-MAD found easiest, and takes H in one order. That choice matters: for one Ru precursor, adding other cycles' carbon fragments cut the growth 7 to 600 times, and the precursor's own deposition thousands of times. The co-reactant by itself runs on all this cycle's steps, which depend on the precursor's ligands, so its own deposit, and whether growth counts as self-limited, can differ greatly between cycles on one face.", "rates": "Harmonic transition-state theory, on the adsorbates' own modes less a saddle's lowest, with those under 50 cm⁻¹ raised to that, and ideal gases with their full entropy. There's no tunnelling, and equivalent paths count once. Diffusion and a molecule's landing in its adsorbed state are assumed to have no barrier. An atom joins or leaves a solid, with no barrier, as a bare adatom. On a flat face a lone one usually lies well above the solid, so the last ligand may leave more easily at a real step or island. A metal atom can also do so with one of the face's O, as at a kink, and in a further run with one halogen. Either can give etching, which may or may not be real. Where DFT's layers of a compound film's own elements, or of Al or Zn, gather into islands, atoms also pass straight between those and the solids, which can speed etching as well as growth, though a step's values are a lone adatom's. Other atoms first have to leave theirs.", "simulation": "Our own mean-field rate equations, with 15 sites a nm² and nothing fitted to measurements, ran from the clean face for up to 100 cycles. Residues can go on building up for thousands, so even a growth that isn't marked as still changing may later fall, or stop. By-products never return, one with a metal, Si or B but no C or H leaves no faster than its vapour pressure in that functional allows (where it isn't also a reactant, and the calculated solids and 100 Pa of O2 can make it up; RPBE's is often many powers of ten above the others', and can give false etching), and the face keeps its structure. In a cycle, residues stay on top and block the face, and a solid that their chemical potentials favour is only noted. The precursor was also run by itself, on the steps that all its cycles on this face share, and once more with its metal's carbides, nitrides, oxides and phosphides free to grow and one atomic layer of the film within reach. Any carbon of its own can also become graphite, with no barrier, in a third such run, and in no other. In those three its own O, and its N except on a nitride, are crowded as its other fragments are. No other solid has a surface of its own, so the model can miss the growth of an oxide that ends a real window. The cycles ended sooner only where they repeated exactly, or were very slow to integrate. Any others are marked as still changing if their deposit varied by over 5% plus 0.005 atoms a nm² in the last 30, unless they swing. A swing's mean can depend on the time steps. The metal and each calculated compound of the film's two elements can grow, with no barrier to nucleation or to mixing, though a bare metal atom reaches a compound only through its pure solid, and one atomic layer of the earlier film can react in each cycle, or in the whole of a reactant's run by itself. Many windows rest on that depth. Bare foreign adatoms that are under 1e-20 a site name no solid, unless the face also holds islands of them, or bare carbon chains.", "crowding": "A fragment's binding weakens as in DFT's layers of it, or of one with the same two or more atoms other than H, and steeply beyond the densest, which a small cell can make too sharp for a large ligand. Any other, and NH3, is raised by the layer's spreading pressure times its van der Waals footprint, and if it's volatile by at most its binding. Any attraction in DFT's layers is left out, unless single atoms gather into islands. A gas with a calculated vapour pressure counts as volatile above 1e-4 Pa, a sharp switch that can itself start or stop the growth. Only this cycle's own layers lend their curves, so another cycle on this face may crowd the same fragment differently. A molecule that may lie on top of the layer takes almost no room, so one that evaporates slowly can pile up past a layer. A metal complex's saddle is raised as its reactants are, and any other by the mean of its two sides. There are no hydrogen bonds between unlike species, so NH3 and H2O are hindered too much. In 5678 of our rev-vdW-DF2 calculations of a fragment or a saddle in a layer of another, made after this rule was chosen, the mean rise was 0.52 eV, and 0.80 eV by this rule, whose mean error was 0.50 eV (77% of the rises' mean size). 40% of those layers were of O, CO, Cl or F, and 75% on pure metals. A full layer can jam, since a step's products need their whole size in it, which can give a false lack of growth. Growth can be very sensitive to those sizes: making one residue 7% smaller cut one cycle's a hundredfold, and giving fragments that differ only in H their own sizes, in place of one, moved some onsets by over 200 K, in several functionals alike. The model also assumes that H crowds only H, that bare metal atoms crowd only each other, that a co-reactant's own O, N, halogen, Si, B, Al or Zn species crowd only each other (but for O beside a halide or oxide precursor), and that all the rest crowd each other. In DFT's layers those groups do crowd each other. The assumption stands in for a real layer's defects and for reactions on top of it, so the groups' amounts can add up to more than a real face holds. One further run has a single group. Where a layer was calculated in two cells, and its lone fragment binds more strongly in the wider one than in the narrower, that gain is left out, as is any smaller repulsion."}, "checks_against_measurements": ["This model missed our pass mark against published processes (70% of each outcome right, and temperatures within 50 K, better than guessing their median and 75% in order). So did an earlier version, whose cases guided its changes. It ran at its own doses, on flat faces, and is fitted to no case, but wasn't built blind to any. Growth counted, self-limited or not, at any temperature that the paper tried, unless one foreign solid stayed favoured. The figures are rev-vdW-DF2's. Its new cases are too few for a pass. Of 6 processes that grew the metal, it grew it in 3, but all of those are just old cases with one more dose. In 6 that grew an oxide or a nitride, it grew no metal, but nothing else either. For 7 precursors, its temperatures of decomposition were a mean 219 K from the published ones (42% of the absolute temperature; +162 K with its sign), or 120 K (23%; +40 K) if their carbon can become graphite, against 85 K for guessing their median. Many of the published ones are only upper bounds, and one is disputed. On the old cases, which are no test of the changes, it grew the metal in 19 of the 24 that did (RPBE in 4, and rev-vdW-DF2 in 2 if every adsorbate crowds every other), and wrongly in 3 of the 11 that didn't. It was off by 78 K (16%; +58 K) in 18 lowest reported temperatures of growth, against 47 K for guessing, and by 267 K (50%; +255 K) in 8 of decomposition, or 126 K (24%; +37 K) with graphite, against 86 K. Temperatures outside 50 to 650 °C count as those ends, and without graphite 9 of the 15 precursors didn't decompose below 650 °C. Most of the processes that grew the metal burn the ligands of Ru, Rh or Ir, and none confirms the model's growth from a chloride, or of a silicide or an aluminide.", "The model also missed our pass mark on published processes for Co, Cu, Ni, Pt, W and four nitrides, with no silicide or aluminide among them. They were listed beforehand, but the model was then changed after runs on closely related cycles, and a few weren't calculated. In rev-vdW-DF2 it grew the metal in 13 of 15 that did (7 if every adsorbate crowds every other, and 4 in RPBE), though two of those were only a Cu precursor's own decomposition. The count stayed at 13 until more of nitrogen's steps were added, which made it 14, but that came after these results had been seen, so the gain is no test. It grew the metal in just 2 of 12 more that had been set aside as poorer tests. It grew a conducting nitride in 2 of 10 that did, and only from 450 °C. Of 28 that gave an oxide, another nitride or nothing, it wrongly grew the conductor in 11 (4 with that crowding), and nothing in 14. With O₂ or O₃ as the only co-reactant, all 12 processes of Co, Cu, Ni and W really gave oxides, but it gave the metal in 7. It was off by a mean 122 K (23% of the absolute temperature; +89 K with its sign) in 11 lowest reported temperatures of growth, most of all on the nitrides, against 79 K for guessing their median. In 11 temperatures of decomposition, many only bounds and none on Cu or Ni, it was off by 264 K (51%; +264 K), or 135 K (26%; +84 K) with graphite, against 66 K. Those figures count as 650 °C the 2 that didn't grow below that, and the 7 that didn't decompose (1 with graphite).", "Against the tabulated enthalpies of 26 whole reactions of 12 precursors (halides, carbonyls and RuO₄), for each molecule of precursor, the mean absolute error was 1.57 eV (47% of the mean size) in rev-vdW-DF2, 1.59 (47%) in r²SCAN+rVV10, 1.94 (57%) in optB88-vdW and 1.76 (52%) in RPBE. Every one was too far uphill in every method, so the methods' spread doesn't show this error. VASP repeated three of them in all but RPBE, and was a further 0.05 to 0.36 eV uphill (2% to 13% of the error). In rev-vdW-DF2, 93 differences between them of over 0.3 eV (5.1 on average) were 15% off, and 95% had the right sign. So rev-vdW-DF2 missed our pass mark (0.5 eV and 15%). For 3 that burn two precursors' ligands, the mean absolute error was 5.53 eV (8.9% of the mean size) in rev-vdW-DF2, 4.46 (7.1%) in r²SCAN+rVV10, 5.67 (9.1%) in optB88-vdW and 4.88 (7.8%) in RPBE. So rev-vdW-DF2 missed our pass mark (the same).", "Against 15 barriers of small molecules on Ru, Rh, Ir and NiAl, derived from measurements (three are those of functionals that match molecular beams, one of them RPBE), the mean absolute error was 0.41 eV (46% of the mean size) in rev-vdW-DF2, 0.50 (55%) in r²SCAN+rVV10, 0.35 (39%) in optB88-vdW and 0.16 (18%) in RPBE. On average rev-vdW-DF2 put the 7 from the gas 0.56 eV (77%) too low, the 5 splittings on the surface 0.29 eV (31%) too low and the 3 recombinations 0.28 eV (22%) too high. In rev-vdW-DF2, 29 differences between them of over 0.2 eV (0.87 on average) were 58% off, and 86% had the right sign. So rev-vdW-DF2 missed our pass mark (0.2 eV and 25%, with differences under 50% off and 85% right in sign). RPBE met it. Trends between faces are barely tested. No measured case had a halogen, a precursor or a large ligand, or was on Mo or a silicide.", "Against 9 binding energies of H, O and small molecules on Ru, Rh and Ir, derived from measurements, the mean absolute error was 0.33 eV (29% of the mean size) in rev-vdW-DF2, 0.49 (43%) in r²SCAN+rVV10, 0.33 (29%) in optB88-vdW and 0.29 (25%) in RPBE. In rev-vdW-DF2, all of them were too strong. RPBE's error is mostly that of NH₃ and two alkanes, which it binds too weakly or not at all. In rev-vdW-DF2, 7 differences between them of over 0.2 eV (0.61 on average) were 25% off, and 100% had the right sign. So rev-vdW-DF2 missed our pass mark (0.2 eV and 25%, with differences under 50% off and 85% right in sign). Trends between faces are barely tested. No measured case had a halogen, a precursor or a large ligand, or was on Mo or a compound."], "this_network": {"fragments": 97, "steps": {"with a saddle": 144, "with no saddle on their lowest proposed path": 1, "with an estimated top": 4, "dropped, since a fragment of theirs falls apart by itself": 1}, "layers": 20}, "how_steps_are_given": "Each functional's list is the reaction energy and the barrier (electronic, in eV), and log10 of the rate constant per second at 200, 300 and 400 °C. All are for the bare face, and count from reactants that lie apart, so crowding changes them. A rate is the constant times each reactant's coverage, and a landing's is for one site at its dose's pressure. The bonds and the prefactor are rev-vdW-DF2's, and the prefactor goes with the electronic barrier at 300 °C. The lists of fastest steps rank only scissions, chosen transfers and desorption, and not additions or most other reverse steps, which may be faster.", "cycle": {"simulation": "rev-vdW-DF2's at 400 °C", "outcome": "no growth of RuAl, with solid C favoured", "route": "A closed route for one unit of film, which doesn't run at any useful rate. It's pieced together from the commonest steps in any of that simulation's cycles, with a preference for taking up a co-reactant and for ordinary by-products.", "net": {"reaction": "Ru(Me-amd)2(CO)2(g) + Al(CH3CH(CH2)CH3)3(g) → RuAl(s) + 3 CH3C(CH2)CH3(g) + 4/3 CH3CCH(g) + 4 HCN(g) + 2 CO(g) + 35/6 H2(g)", "electronic energy, and free energy at 200, 300 and 400 °C with each gas at 1 bar, in eV": {"rev-vdW-DF2": [12.46, 0.83, -1.19, -3.22], "r²SCAN+rVV10": [13.58, 1.95, -0.08, -2.11], "optB88-vdW": [12.26, 0.63, -1.39, -3.42], "RPBE": [9.73, -1.9, -3.93, -5.96]}, "agreement": "The functionals agree on the sign at 300 °C, where they differ by up to 3.85 eV, or 234% of its mean size.", "by_other_methods": {"about": "Enthalpy at 298 K, partly from measurement. The gases and the solid's free atoms are in each method, in Gaussians, with rev-vdW-DF2's vibrations. The atoms condense by their elements' measured enthalpies of sublimation (CRC Handbook, 2000), and a compound forms from its elements in rev-vdW-DF2. It has no spin–orbit coupling, whose lowering of a heavy atom would put deposition further downhill. No rate or simulation uses it. Against the tabulated enthalpies of 12 reductions of gaseous halides and oxides by H₂, the mean absolute error was 0.46 eV (20% of the mean size) in ωB97M-V, 0.55 (23%) in ωB97M(2) and 0.35 (15%) in CCSD(T). So ωB97M-V missed our pass mark (0.5 eV and 15%). On the 26 reactions by which the slabs' methods were checked, the mean absolute error was 0.72 eV (21% of the mean size) in ωB97M-V, 0.85 (25%) in ωB97M(2) and 0.32 (9.4%) in CCSD(T). On the 3 that burn ligands, the mean absolute error was 1.68 eV (2.7% of the mean size) in ωB97M-V, 1.68 (2.7%) in ωB97M(2) and 0.32 (2.1%) in CCSD(T) (on the 1 that gave a value). No scored case had Rh or Ir.", "enthalpy_at_25_°C_eV": {"CCSD(T)": 9.08, "ωB97M-V": 9.44, "ωB97M(2)": 9.84}}}, "doses": [{"dose": "Ru(Me-amd)2(CO)2", "sum": "1/9 Ru4Al13(s) + Ru(Me-amd)2(CO)2(g) → 13/9 RuAl(s) + 4 HCN(g) + 4/3 CHCC* + 2 CO(g) + 35/6 H2(g) + H*", "steps": [{"step": "Ru(Me-amd)2(CO)2(g) → Ru(Me-amd)2(CO)2*", "rev-vdW-DF2": [-4.29, 0.0, 3.6, 3.6, 3.6], "r²SCAN+rVV10": [-4.88, 0.0, 3.6, 3.6, 3.6], "optB88-vdW": [-4.15, 0.0, 3.6, 3.6, 3.6], "RPBE": [-0.65, 0.0, -2.2, -3.3, -4.1]}, {"step": "Ru(Me-amd)2(CO)2* → Ru(Me-amd)2(CO)* + CO*", "rev-vdW-DF2": [-0.7, 0.16, 11.6, 11.9, 12.1], "r²SCAN+rVV10": [-0.7, 0.19, 11.3, 11.6, 11.9], "optB88-vdW": [-0.69, 0.1, 12.2, 12.4, 12.5], "RPBE": [-0.82, 0.07, 12.5, 12.7, 12.8], "bonds_at_the_saddle": "Ru–C 2.43 Å", "log10_prefactor": 13.3}, {"step": "Ru(Me-amd)2(CO)* → Ru(Me-amd)2* + CO*", "rev-vdW-DF2": [-0.77, 0.16, 11.8, 12.1, 12.3], "r²SCAN+rVV10": [-0.74, 0.17, 11.6, 11.9, 12.2], "optB88-vdW": [-0.73, 0.09, 12.5, 12.7, 12.8], "RPBE": [-1.15, 0.0, 13.0, 13.1, 13.1], "bonds_at_the_saddle": "Ru–C 2.43 Å", "log10_prefactor": 13.5}, {"step": "Ru(Me-amd)2* → Ru(CH3NC(CH3)NCH2)(Me-amd)* + H*", "rev-vdW-DF2": [-0.29, 0.61, 7.6, 8.5, 9.1], "r²SCAN+rVV10": [-0.41, 0.55, 8.3, 9.1, 9.6], "optB88-vdW": [-0.2, 0.7, 6.6, 7.7, 8.5], "RPBE": [-0.19, 0.69, 6.8, 7.8, 8.6], "bonds_at_the_saddle": "C–H 1.34 Å", "log10_prefactor": 13.9}, {"step": "Ru(CH3NC(CH3)NCH2)(Me-amd)* → Ru(Me-amd)* + CH3NC(CH3)NCH2*", "rev-vdW-DF2": [0.42, 1.72, -4.3, -1.1, 1.2], "r²SCAN+rVV10": [0.35, 1.77, -4.8, -1.5, 0.8], "optB88-vdW": [0.35, 1.66, -3.5, -0.5, 1.7], "RPBE": [-0.4, 1.61, -3.0, -0.1, 2.0], "bonds_at_the_saddle": "Ru–N 3.08 Å", "log10_prefactor": 14.1}, {"step": "Ru(Me-amd)* → Ru(CH3NC(CH3)NCH2)* + H*", "rev-vdW-DF2": [-0.43, 0.49, 6.7, 7.3, 7.8], "r²SCAN+rVV10": [-0.6, 0.44, 7.3, 7.8, 8.2], "optB88-vdW": [-0.26, 0.62, 5.3, 6.2, 6.8], "RPBE": [0.19, 1.33, -2.2, 0.0, 1.5], "bonds_at_the_saddle": "C–H 1.46 Å", "log10_prefactor": 11.6}, {"step": "Ru(CH3NC(CH3)NCH2)* → Ru* + CH3NC(CH3)NCH2*", "rev-vdW-DF2": [0.12, 0.8, 3.0, 4.6, 5.7], "r²SCAN+rVV10": [0.13, 0.83, 2.6, 4.2, 5.4], "optB88-vdW": [0.1, 0.75, 3.5, 5.0, 6.0], "RPBE": [0.26, 1.08, 0.0, 2.1, 3.6], "bonds_at_the_saddle": "Ru–N 2.65 Å", "log10_prefactor": 11.6}, {"step": "CH3NC(CH3)NCH2* → CH3NC(CH3)NCH* + H*", "times": "2", "rev-vdW-DF2": [-0.53, 0.07, 13.0, 13.0, 13.1], "r²SCAN+rVV10": [-0.64, 0.06, 13.0, 13.1, 13.1], "optB88-vdW": [-0.51, 0.1, 12.7, 12.8, 12.9], "RPBE": [-0.54, 0.08, 12.9, 13.0, 13.0], "bonds_at_the_saddle": "C–H 1.47 Å", "log10_prefactor": 13.7}, {"step": "CH3NC(CH3)NCH* → CH2NC(CH3)NCH* + H*", "times": "2", "rev-vdW-DF2": [-0.03, 0.68, 6.5, 7.5, 8.3], "r²SCAN+rVV10": [-0.13, 0.66, 6.8, 7.7, 8.4], "optB88-vdW": [0.08, 0.8, 5.3, 6.5, 7.4], "RPBE": [0.26, 0.95, 3.7, 5.2, 6.2], "bonds_at_the_saddle": "C–H 1.50 Å", "log10_prefactor": 13.5}, {"step": "CH2NC(CH3)NCH* → CHNC(CH3)NCH* + H*", "times": "2", "rev-vdW-DF2": [-0.32, 0.22, 12.2, 12.4, 12.6], "r²SCAN+rVV10": [-0.45, 0.19, 12.5, 12.6, 12.7], "optB88-vdW": [-0.21, 0.33, 11.0, 11.4, 11.7], "RPBE": [-0.29, 0.24, 12.0, 12.2, 12.4], "bonds_at_the_saddle": "C–H 1.50 Å", "log10_prefactor": 14.3}, {"step": "CHNC(CH3)NCH* → CHNC(CH3)NC* + H*", "times": "2", "rev-vdW-DF2": [-0.58, 0.33, 10.7, 11.1, 11.5], "r²SCAN+rVV10": [-0.69, 0.34, 10.5, 11.0, 11.4], "optB88-vdW": [-0.58, 0.33, 10.7, 11.2, 11.5], "RPBE": [-0.77, 0.16, 12.5, 12.6, 12.7], "bonds_at_the_saddle": "C–H 1.32 Å", "log10_prefactor": 14.0}, {"step": "CHNC(CH3)NC* → CH3C(N)NC* + CH*", "times": "2", "rev-vdW-DF2": [-0.26, 1.14, 1.7, 3.8, 5.2], "r²SCAN+rVV10": [-0.35, 1.17, 1.5, 3.5, 5.0], "optB88-vdW": [-0.24, 1.13, 1.8, 3.8, 5.3], "RPBE": [-0.18, 1.2, 1.1, 3.3, 4.8], "bonds_at_the_saddle": "N–C 2.00 Å", "log10_prefactor": 13.8}, {"step": "CH3C(N)NC* → CH2C(N)NC* + H*", "times": "2", "rev-vdW-DF2": [0.18, 0.99, 2.7, 4.4, 5.5], "r²SCAN+rVV10": [0.03, 0.88, 3.9, 5.3, 6.4], "optB88-vdW": [0.24, 1.06, 2.0, 3.7, 5.0], "RPBE": [0.42, 1.19, 0.6, 2.6, 4.0], "bonds_at_the_saddle": "C–H 1.55 Å", "log10_prefactor": 13.0}, {"step": "CH2C(N)NC* → CH2CN* + CN*", "times": "2", "rev-vdW-DF2": [-0.05, 0.96, 4.8, 6.5, 7.7], "r²SCAN+rVV10": [-0.19, 1.03, 4.1, 5.9, 7.2], "optB88-vdW": [-0.01, 0.88, 5.6, 7.2, 8.3], "RPBE": [-0.01, 0.87, 5.7, 7.3, 8.4], "bonds_at_the_saddle": "N–C 2.28 Å", "log10_prefactor": 14.9}, {"step": "CH2CN* → CHCN* + H*", "times": "2", "rev-vdW-DF2": [0.22, 0.86, 5.5, 6.9, 7.8], "r²SCAN+rVV10": [0.13, 0.88, 5.3, 6.6, 7.6], "optB88-vdW": [0.31, 0.96, 4.5, 6.0, 7.1], "RPBE": [0.26, 0.87, 5.4, 6.8, 7.7], "bonds_at_the_saddle": "C–H 1.55 Å", "log10_prefactor": 14.4}, {"step": "CHCN* → CN* + CH*", "times": "2", "rev-vdW-DF2": [-0.84, 0.49, 8.3, 9.2, 9.8], "r²SCAN+rVV10": [-1.0, 0.45, 8.7, 9.5, 10.1], "optB88-vdW": [-0.85, 0.5, 8.2, 9.1, 9.7], "RPBE": [-0.83, 0.51, 8.1, 9.0, 9.7], "bonds_at_the_saddle": "C–C 1.84 Å", "log10_prefactor": 13.5}, {"step": "1/7 Ru4Al13(s) → 2/7 Ru2Al3(s) + Al*", "times": "7/9", "reaction_energy_eV": {"rev-vdW-DF2": -0.61, "r²SCAN+rVV10": -0.59, "optB88-vdW": -0.62, "RPBE": -0.37}}, {"step": "Ru2Al3(s) → 2 RuAl(s) + Al*", "times": "2/9", "reaction_energy_eV": {"rev-vdW-DF2": -0.04, "r²SCAN+rVV10": 0.12, "optB88-vdW": -0.08, "RPBE": 0.21}}, {"step": "CO* → CO(g)", "times": "2", "rev-vdW-DF2": [2.26, 2.26, -7.7, -3.7, -0.9], "r²SCAN+rVV10": [2.42, 2.42, -9.4, -5.1, -2.1], "optB88-vdW": [2.2, 2.2, -7.1, -3.2, -0.5], "RPBE": [1.9, 1.9, -3.9, -0.5, 1.8], "log10_prefactor": 16.2}, {"step": "CH* → C* + H*", "times": "4", "rev-vdW-DF2": [-0.02, 0.95, 4.3, 5.9, 7.0], "r²SCAN+rVV10": [-0.11, 0.96, 4.2, 5.8, 6.9], "optB88-vdW": [0.02, 1.0, 3.8, 5.5, 6.6], "RPBE": [0.03, 1.01, 3.7, 5.4, 6.6], "bonds_at_the_saddle": "C–H 1.61 Å", "log10_prefactor": 14.3}, {"step": "CN* + H* → HCN*", "times": "4", "rev-vdW-DF2": [-0.16, 0.83, 4.6, 6.2, 7.3], "r²SCAN+rVV10": [-0.06, 0.96, 3.2, 5.0, 6.3], "optB88-vdW": [-0.17, 0.84, 4.5, 6.1, 7.2], "RPBE": [-0.11, 0.78, 5.1, 6.6, 7.6], "bonds_at_the_saddle": "C–H 1.40 Å", "log10_prefactor": 13.5}, {"step": "HCN* → HCN(g)", "times": "4", "rev-vdW-DF2": [2.29, 2.29, -6.7, -2.6, 0.3], "r²SCAN+rVV10": [2.58, 2.58, -9.9, -5.2, -1.9], "optB88-vdW": [2.16, 2.16, -5.3, -1.4, 1.3], "RPBE": [1.48, 1.48, 1.9, 4.6, 6.4], "log10_prefactor": 17.5}, {"step": "2 C* → C2*", "times": "4/3", "rev-vdW-DF2": [0.73, 1.85, -7.6, -4.2, -1.8], "r²SCAN+rVV10": [0.88, 2.01, -9.4, -5.6, -3.0], "optB88-vdW": [0.63, 1.83, -7.5, -4.1, -1.7], "RPBE": [0.8, 2.12, -10.5, -6.5, -3.8], "bonds_at_the_saddle": "C–C 1.94 Å", "log10_prefactor": 12.0}, {"step": "C2* + C* → CCC*", "times": "4/3", "rev-vdW-DF2": [0.3, 1.3, -0.9, 1.5, 3.2], "r²SCAN+rVV10": [0.37, 1.39, -1.9, 0.7, 2.5], "optB88-vdW": [0.32, 1.32, -1.2, 1.3, 3.0], "RPBE": [0.2, 1.22, -0.1, 2.1, 3.7], "bonds_at_the_saddle": "C–C 1.98 Å", "log10_prefactor": 12.9}, {"step": "CCC* + H* → CHCC*", "times": "4/3", "rev-vdW-DF2": [-0.17, 0.74, 5.5, 6.9, 7.9], "r²SCAN+rVV10": [-0.06, 0.83, 4.5, 6.1, 7.2], "optB88-vdW": [-0.23, 0.75, 5.4, 6.8, 7.8], "RPBE": [-0.24, 0.74, 5.5, 6.9, 7.9], "bonds_at_the_saddle": "C–H 1.55 Å", "log10_prefactor": 13.4}, {"step": "2 H* → H2*", "times": "35/6", "rev-vdW-DF2": [0.52, 0.54, 7.8, 8.9, 9.7], "r²SCAN+rVV10": [0.66, 0.67, 6.3, 7.7, 8.7], "optB88-vdW": [0.5, 0.53, 8.0, 9.1, 9.9], "RPBE": [0.49, 0.51, 8.1, 9.2, 10.0], "bonds_at_the_saddle": "H–H 1.18 Å", "log10_prefactor": 13.7}, {"step": "H2* → H2(g)", "times": "35/6", "rev-vdW-DF2": [0.78, 0.78, 6.4, 7.8, 8.7], "r²SCAN+rVV10": [0.94, 0.94, 4.7, 6.4, 7.5], "optB88-vdW": [0.69, 0.69, 7.4, 8.6, 9.4], "RPBE": [0.56, 0.56, 8.7, 9.7, 10.4], "log10_prefactor": 14.7}, {"step": "Ru* → Ru(s)", "reaction_energy_eV": {"rev-vdW-DF2": -1.53, "r²SCAN+rVV10": -1.58, "optB88-vdW": -1.46, "RPBE": -1.42}}, {"step": "Ru(s) + Al* → RuAl(s)", "reaction_energy_eV": {"rev-vdW-DF2": -0.38, "r²SCAN+rVV10": -0.54, "optB88-vdW": -0.37, "RPBE": -0.63}}]}, {"dose": "Al(CH3CH(CH2)CH3)3", "sum": "4/9 RuAl(s) + Al(CH3CH(CH2)CH3)3(g) + 4/3 CHCC* + H* → 1/9 Ru4Al13(s) + 3 CH3C(CH2)CH3(g) + 4/3 CH3CCH(g)", "steps": [{"step": "Al(CH3CH(CH2)CH3)3(g) → Al(CH3CH(CH2)CH3)3*", "rev-vdW-DF2": [-2.67, 0.0, 4.8, 4.7, 4.7], "r²SCAN+rVV10": [-3.06, 0.0, 4.8, 4.7, 4.7], "optB88-vdW": [-2.66, 0.0, 4.8, 4.7, 4.7], "RPBE": [-0.14, 0.0, -0.3, -0.6, -0.8]}, {"step": "Al(CH3CH(CH2)CH3)3* → Al(CH3CH(CH2)CH3)2* + CH3CH(CH2)CH3*", "rev-vdW-DF2": [-0.38, 0.17, 12.3, 12.6, 12.8], "r²SCAN+rVV10": [-0.48, 0.23, 11.7, 12.1, 12.3], "optB88-vdW": [-0.22, 0.18, 12.2, 12.5, 12.7], "RPBE": [-0.51, 0.1, 13.0, 13.1, 13.1], "bonds_at_the_saddle": "Al–C 3.21 Å", "log10_prefactor": 14.0}, {"step": "Al(CH3CH(CH2)CH3)2* → Al(CH3CH(CH2)CH3)* + CH3CH(CH2)CH3*", "rev-vdW-DF2": [-0.33, 0.16, 10.6, 10.9, 11.1], "r²SCAN+rVV10": [-0.42, 0.17, 10.4, 10.7, 11.0], "optB88-vdW": [-0.2, 0.14, 10.7, 11.0, 11.2], "RPBE": [-0.42, 0.14, 10.7, 11.0, 11.2], "bonds_at_the_saddle": "Al–C 2.50 Å", "log10_prefactor": 12.3}, {"step": "Al(CH3CH(CH2)CH3)* → Al* + CH3CH(CH2)CH3*", "rev-vdW-DF2": [0.07, 0.85, 3.9, 5.4, 6.4], "r²SCAN+rVV10": [0.02, 0.93, 3.0, 4.6, 5.8], "optB88-vdW": [0.25, 0.93, 3.0, 4.6, 5.8], "RPBE": [0.7, 1.26, -0.5, 1.7, 3.3], "bonds_at_the_saddle": "Al–C 2.51 Å", "log10_prefactor": 12.8}, {"step": "CH3CH(CH2)CH3* → CH3C(CH2)CH3* + H*", "times": "3", "rev-vdW-DF2": [-0.44, 0.09, 13.0, 13.0, 13.1], "r²SCAN+rVV10": [-0.46, 0.09, 12.9, 13.0, 13.0], "optB88-vdW": [-0.42, 0.11, 12.7, 12.8, 12.9], "RPBE": [-0.34, 0.13, 12.5, 12.6, 12.7], "bonds_at_the_saddle": "C–H 1.53 Å", "log10_prefactor": 13.8}, {"step": "CH3C(CH2)CH3* → CH3C(CH2)CH3(g)", "times": "3", "rev-vdW-DF2": [1.28, 1.28, 4.2, 6.5, 8.1], "r²SCAN+rVV10": [1.46, 1.46, 2.3, 4.9, 6.8], "optB88-vdW": [1.2, 1.2, 5.0, 7.2, 8.7], "RPBE": [0.19, 0.19, 13.0, 13.1, 13.1], "log10_prefactor": 17.8}, {"step": "CHCC* + H* → CH2CC*", "times": "4/3", "rev-vdW-DF2": [0.17, 0.64, 6.0, 7.3, 8.1], "r²SCAN+rVV10": [0.34, 0.75, 4.9, 6.3, 7.3], "optB88-vdW": [0.1, 0.65, 5.9, 7.2, 8.1], "RPBE": [0.06, 0.63, 6.2, 7.4, 8.3], "bonds_at_the_saddle": "C–H 1.52 Å", "log10_prefactor": 12.9}, {"step": "CH2CC* + H* → CH3CC*", "times": "4/3", "rev-vdW-DF2": [-0.13, 0.63, 6.2, 7.5, 8.3], "r²SCAN+rVV10": [-0.04, 0.66, 6.0, 7.2, 8.1], "optB88-vdW": [-0.2, 0.65, 6.0, 7.3, 8.2], "RPBE": [-0.21, 0.61, 6.5, 7.7, 8.5], "bonds_at_the_saddle": "C–H 1.61 Å", "log10_prefactor": 13.0}, {"step": "CH3CC* + H* → CH3CCH*", "times": "4/3", "rev-vdW-DF2": [-0.25, 0.81, 5.9, 7.4, 8.5], "r²SCAN+rVV10": [-0.18, 0.96, 4.3, 6.1, 7.4], "optB88-vdW": [-0.28, 0.82, 5.8, 7.3, 8.4], "RPBE": [-0.3, 0.61, 8.1, 9.2, 10.0], "bonds_at_the_saddle": "C–H 1.48 Å", "log10_prefactor": 14.5}, {"step": "CH3CCH* → CH3CCH(g)", "times": "4/3", "rev-vdW-DF2": [3.05, 3.05, -14.2, -8.7, -4.8], "r²SCAN+rVV10": [3.35, 3.35, -17.5, -11.4, -7.1], "optB88-vdW": [2.9, 2.9, -12.7, -7.4, -3.7], "RPBE": [2.11, 2.11, -4.2, -0.4, 2.2], "log10_prefactor": 18.1}, {"step": "4/9 RuAl(s) + Al* → 1/9 Ru4Al13(s)", "reaction_energy_eV": {"rev-vdW-DF2": 0.48, "r²SCAN+rVV10": 0.43, "optB88-vdW": 0.5, "RPBE": 0.24}}]}]}, "competing_reactions": {"fastest_steps_of_each_reactant_and_ligand": {"Ru(Me-amd)2(CO)2*": [{"step": "Ru(Me-amd)2(CO)2* → Ru(Me-amd)2(CO)* + CO*", "values": "as above"}, {"step": "Ru(Me-amd)2(CO)2* → Ru(CH3NC(CH3)NCH2)(Me-amd)(CO)2* + H*", "rev-vdW-DF2": [-0.76, 0.3, 10.9, 11.3, 11.5], "r²SCAN+rVV10": [-0.97, 0.3, 11.0, 11.3, 11.6], "optB88-vdW": [-0.6, 0.39, 9.9, 10.5, 10.8], "RPBE": [-0.89, 0.38, 10.1, 10.6, 11.0], "bonds_at_the_saddle": "C–H 1.46 Å", "log10_prefactor": 13.9}, {"step": "Ru(Me-amd)2(CO)2* → Ru(Me-amd)(CO)2* + Me-amd*", "rev-vdW-DF2": [-0.66, 0.56, 7.3, 8.4, 9.2], "r²SCAN+rVV10": [-0.56, 0.7, 5.8, 7.2, 8.1], "optB88-vdW": [-0.67, 0.47, 8.1, 9.1, 9.8], "RPBE": [-1.34, 0.17, 11.4, 11.8, 12.1], "bonds_at_the_saddle": "Ru–N 2.73 Å", "log10_prefactor": 13.3}, {"step": "Ru(Me-amd)2(CO)2* → Ru(Me-amd)2(CO)2(g)", "rev-vdW-DF2": [4.29, 4.29, -20.0, -12.0, -6.5], "r²SCAN+rVV10": [4.88, 4.88, -26.3, -17.2, -10.9], "optB88-vdW": [4.15, 4.15, -18.5, -10.8, -5.4], "RPBE": [0.65, 0.65, 13.0, 13.1, 13.1], "log10_prefactor": 25.7}], "Al(CH3CH(CH2)CH3)3*": [{"step": "Al(CH3CH(CH2)CH3)3* → Al(CH3CH(CH2)CH3)2* + CH3CH(CH2)CH3*", "values": "as above"}, {"step": "Al(CH3CH(CH2)CH3)3* → Al(CH3CH(CH2)CH3)3(g)", "rev-vdW-DF2": [2.67, 2.67, -8.9, -3.8, -0.3], "r²SCAN+rVV10": [3.06, 3.06, -13.0, -7.2, -3.2], "optB88-vdW": [2.66, 2.66, -8.8, -3.8, -0.3], "RPBE": [0.14, 0.14, 13.0, 13.1, 13.1], "log10_prefactor": 19.6}], "Me-amd*": [{"step": "Me-amd* → CH3NC(CH3)NCH2* + H*", "rev-vdW-DF2": [-0.46, 0.5, 8.5, 9.2, 9.7], "r²SCAN+rVV10": [-0.71, 0.38, 9.7, 10.2, 10.5], "optB88-vdW": [-0.32, 0.58, 7.6, 8.4, 9.0], "RPBE": [-0.13, 0.78, 5.4, 6.7, 7.5], "bonds_at_the_saddle": "C–H 1.50 Å", "log10_prefactor": 13.6}], "CO*": [{"step": "CO* → C* + O*", "rev-vdW-DF2": [-0.01, 1.72, -5.9, -2.8, -0.6], "r²SCAN+rVV10": [-0.24, 1.76, -6.2, -3.1, -0.8], "optB88-vdW": [0.01, 1.74, -6.1, -3.0, -0.8], "RPBE": [0.45, 2.13, -10.2, -6.3, -3.6], "bonds_at_the_saddle": "C–O 1.71 Å", "log10_prefactor": 12.4}, {"step": "CO* → CO(g)", "values": "as above"}], "CH3CH(CH2)CH3*": [{"step": "CH3CH(CH2)CH3* → CH3C(CH2)CH3* + H*", "values": "as above"}]}, "the_precursor_alone": {"about": "One dose and purge of the precursor on the clean face at 400 °C, in rev-vdW-DF2's simulation.", "gases_given_off_less_taken_up_per_nm2": {"H2(g)": 18, "HCN(g)": 10, "CO(g)": 5.1, "Ru(Me-amd)2(CO)2(g)": -2.5, "C2H2(g)": 0.021}, "left_on_each_nm2": {"C2*": 4.2, "C*": 1.6, "Al*": 0.15, "Al(Me-amd)*": 0.067}, "one_of_its_routes": "Ru(Me-amd)2(CO)2(g) → Ru(s) + 4 HCN(g) + 2 CO(g) + 7 H2(g) + 2 C2*", "steps": [{"step": "Ru(Me-amd)2(CO)2(g) → Ru(Me-amd)2(CO)2*", "values": "as above"}, {"step": "Ru(Me-amd)2(CO)2* → Ru(Me-amd)2(CO)* + CO*", "values": "as above"}, {"step": "Ru(Me-amd)2(CO)* → Ru(Me-amd)2* + CO*", "values": "as above"}, {"step": "Ru(Me-amd)2* → Ru(CH3NC(CH3)NCH2)(Me-amd)* + H*", "values": "as above"}, {"step": "Ru(CH3NC(CH3)NCH2)(Me-amd)* → Ru(Me-amd)* + CH3NC(CH3)NCH2*", "values": "as above"}, {"step": "Ru(Me-amd)* → Ru(CH3NC(CH3)NCH2)* + H*", "values": "as above"}, {"step": "Ru(CH3NC(CH3)NCH2)* → Ru* + CH3NC(CH3)NCH2*", "values": "as above"}, {"step": "CH3NC(CH3)NCH2* → CH3NC(CH3)NCH* + H*", "times": "2", "values": "as above"}, {"step": "CH3NC(CH3)NCH* → CH2NC(CH3)NCH* + H*", "times": "2", "values": "as above"}, {"step": "CH2NC(CH3)NCH* → CHNC(CH3)NCH* + H*", "times": "2", "values": "as above"}, {"step": "CHNC(CH3)NCH* → CHNC(CH3)NC* + H*", "times": "2", "values": "as above"}, {"step": "CHNC(CH3)NC* → CH3C(N)NC* + CH*", "times": "2", "values": "as above"}, {"step": "CH3C(N)NC* → CH2C(N)NC* + H*", "times": "2", "values": "as above"}, {"step": "CH2C(N)NC* → CH2CN* + CN*", "times": "2", "values": "as above"}, {"step": "CH2CN* → CHCN* + H*", "times": "2", "values": "as above"}, {"step": "CHCN* → CN* + CH*", "times": "2", "values": "as above"}, {"step": "CO* → CO(g)", "times": "2", "values": "as above"}, {"step": "CH* → C* + H*", "times": "4", "values": "as above"}, {"step": "CN* + H* → HCN*", "times": "4", "values": "as above"}, {"step": "HCN* → HCN(g)", "times": "4", "values": "as above"}, {"step": "2 C* → C2*", "times": "2", "values": "as above"}, {"step": "2 H* → H2*, with no saddle by assumption", "times": "7", "note": "Many starts of H2* fell apart as they relaxed on the learned potential PET-MAD, so the simulation lets it split and rejoin with no saddle, beside any path that has one. DFT didn't test that.", "reaction_energy_eV": {"rev-vdW-DF2": 0.52, "r²SCAN+rVV10": 0.66, "optB88-vdW": 0.5, "RPBE": 0.49}}, {"step": "H2* → H2(g)", "times": "7", "values": "as above"}, {"step": "Ru* → Ru(s)", "values": "as above"}]}, "by_thermodynamics": {"about": "Each reactant's most favourable overall reaction by itself or with the film, whatever its rate, among the calculated solids and this network's gases, by rev-vdW-DF2's free energy at 300 °C.", "Ru(Me-amd)2(CO)2": {"reaction": "16/3 RuAl(s) + Ru(Me-amd)2(CO)2(g) → 2/3 Al2O3(s) + 4 AlN(s) + 19/3 Ru(s) + 11/2 C(s) + 9/2 CH4(g)", "electronic energy, and free energy at 200, 300 and 400 °C with each gas at 1 bar, in eV": {"rev-vdW-DF2": [-15.93, -17.2, -17.38, -17.55], "r²SCAN+rVV10": [-16.79, -18.06, -18.25, -18.41], "optB88-vdW": [-17.0, -18.27, -18.45, -18.62], "RPBE": [-12.39, -13.67, -13.85, -14.01]}, "agreement": "The functionals agree on the sign at 300 °C, where they differ by up to 4.60 eV, or 27% of its mean size."}, "Al(CH3CH(CH2)CH3)3": {"reaction": "2 RuAl(s) + Al(CH3CH(CH2)CH3)3(g) → Ru2Al3(s) + 21/4 C(s) + 27/4 CH4(g)", "electronic energy, and free energy at 200, 300 and 400 °C with each gas at 1 bar, in eV": {"rev-vdW-DF2": [-3.47, -7.3, -8.0, -8.69], "r²SCAN+rVV10": [-3.66, -7.48, -8.19, -8.87], "optB88-vdW": [-3.37, -7.19, -7.9, -8.58], "RPBE": [-3.77, -7.59, -8.3, -8.98]}, "agreement": "The functionals agree on the sign at 300 °C, where they differ by up to 0.40 eV, or 5% of its mean size."}}, "decomposition_in_the_gas": {"method": "Single points in Gaussian bases in our DFT code, on PBE0-D3(BJ) structures, for the single steps that a search with the learned potential OrbMol-v2 found likeliest. Saddles have transition-state theory's rates, and bonds that break without one a ceiling, from rejoining at every collision. The rates are for 10 Pa of the vapour in 100 Pa of N2, and are forward ones alone, so less is lost where the products rejoin. Surfaces, chains and routes of several steps aren't counted, and can be far faster. Against 5 measured rates of silanes' and aluminium alkyls' eliminations at high pressure, the rates were off by a mean factor of 18.1 in ωB97M-V, 19.8 in PBE0-D3(BJ) and 86.0 in r²SCAN-D4. As free-energy barriers, in ωB97M-V, 8 differences between them of over 0.2 eV (0.68 on average) were 29% off, and 100% had the right sign. So ωB97M-V missed our pass mark (tenfold, with differences under 50% off and 85% right in sign). No transition metal's rate was checked, nor the slowing at low pressure. These rates aren't in the simulation.", "Ru(Me-amd)2(CO)2": {"fastest_at_400_°C": "Ru(Me-amd)2(CO)2 → Ru(Me-amd)2(CO) + CO", "log10 of a ceiling on the calculated channels' forward rate per second at 200, 300 and 400 °C": {"ωB97M-V": [0.5, 3.6, 5.7], "PBE0-D3(BJ)": [-1.7, 1.6, 4.0], "r²SCAN-D4": [-1.7, 2.1, 3.8], "ωB97M(2)": [-1.5, 2.0, 4.4], "CCSD(T)": [-0.5, 2.7, 5.0]}}, "Al(CH3CH(CH2)CH3)3": {"fastest_at_400_°C": "Al(CH3CH(CH2)CH3)3 → AlH(CH3CH(CH2)CH3)2 + CH3C(CH2)CH3", "doubts": ["Some of these results are doubtful; see the notes after them."], "log10 of the calculated channels' forward rate per second at 200, 300 and 400 °C": {"ωB97M-V": [1.4, 3.6, 5.1], "PBE0-D3(BJ)": [2.2, 4.3, 5.7], "r²SCAN-D4": [3.6, 5.4, 6.4], "ωB97M(2)": [1.1, 3.3, 4.9], "CCSD(T)": [1.1, 3.3, 4.9]}, "notes_on_the_results": {"doubts": ["This molecule is one of the check's. At 140 °C and high pressure, ωB97M-V's rate for single molecules is 280 times too fast."]}}}}, "simulated_growth": {"about": "Simulated every 25 °C. Growth is the metal's atoms a nm² in the last cycle, and counts from 0.15. It's unlimited, as in chemical vapour deposition, if it's over 30 or if a dose of the precursor by itself still deposits over a quarter as much after 200 to 1,900 s of it, on the shared steps, which lack any traps or routes that this cycle's add. That deposit may then still be changing, by tenfold or more. What one reactant deposits otherwise is named at about that share, and etching is a net loss of the metal. Such rates assume an endless supply of gas. Self-limited growth needn't be saturated, since the cycle may clear the residues that stop a reactant by itself. A window is where growth is self-limited, the metal's share of the deposit is within 9 at.% of the film's, the precursor doesn't go on depositing with its residues, and no foreign solid is named. One is named only if it's favoured at the end of every dose (in unlimited growth, of the precursor's), among the elements and the incomplete set of compounds, nearly all binary, that were calculated. The face also has to hold over one atom a nm² of each of its foreign elements, even if only in whole ligands, so a solid may be favoured within a window too. Of several, the one that gains most for each of its atoms is named, though another may be more stable. All four functionals put every checked deposition from a halide, a carbonyl or RuO4 too far uphill, by about half of its enthalpy's mean size, so a lack of growth, or etching, may be false even where they agree.", "doubt": "As the precursor lands, a ligand already lets go of much of its hold on the metal, so its binding includes that, and its first barriers aren't those of the whole molecule. Whether a search finds such a form is partly chance, and can make similar precursors' binding differ by over 2 eV. The precursor's carbon has no sink in the model's main runs, so any that stays shuts the face, and limits the growth by assumption. A lack of deposition by the precursor alone, or a window's upper end, is therefore no sign that it's stable. In the other limit, if its carbon can also become graphite with no barrier, which may be too easy, the precursor alone first goes on depositing at 200 °C in rev-vdW-DF2. Only bare C atoms and chains become graphite, so any other fragments can jam the face, and delay that by over 100 K.", "rev-vdW-DF2": {"outcomes": {"50 °C": "no growth of RuAl, with solid Al2O3 favoured", "75 to 400 °C": "no growth of RuAl, with solid C favoured", "425 to 450 °C": "no growth of RuAl, with solid C favoured; the co-reactant by itself, from the clean face, goes on depositing its own metal", "475 to 650 °C": "the cycles deposit an excess of the co-reactant's metal, with solid C favoured; the co-reactant by itself, from the clean face, goes on depositing its own metal"}, "°C": [100, 150, 200, 250, 300, 350, 400], "Ru in a cycle": [0, 0.011, 0, 0, 0, 0, 0], "Al in a cycle": [0, 0.026, 0.0055, 0.062, 0.02, 0.029, 0.11], "Ru from the precursor alone, with no sink for its carbon": [0.011, 0.0084, 0, 0.013, 0, 0, 0], "Ru from the precursor alone, if its residues can form solids, and its carbon graphite, with no barrier": [0.011, 0.014, 0.51, 4.6, 1.8, 3.6, 20], "atoms from Al(CH3CH(CH2)CH3)3 alone, in one dose after a long exposure of the clean face": [0, 0, 0.028, 0.023, 0.022, 0.03, 0.11], "still_changing_in_the_last_cycle": "150 and 225 to 275 °C", "C left in broken ligands by its first dose": [4.8, 5.4, 5.2, 6.3, 7.1, 9.6, 10], "at_400_°C_where_the_cycles_give_no_growth": {"left_on_each_nm2": {"Al*": 14, "CCC*": 5.3, "Al(CH3CH(CH2)CH3)*": 3.1, "Al(Me-amd)*": 0.081}, "most_limiting_step": "C2H2* → C2H2(g), in the dose and purge of Al(CH3CH(CH2)CH3)3. Its barrier on the bare face is 3.19 eV. Made ten times faster both ways, it raises the growth a few cycles later from 2.8e-08 to 1e-06, the most of 3 tried that pile up no residue. Over the last 20 of 200 more cycles the mean growth is 1e-06 with that haste, and 2.9e-08 without."}}, "r²SCAN+rVV10": {"outcomes": {"50 to 125 °C": "no growth of RuAl, with solid Al2O3 favoured", "150 °C": "no growth of RuAl, with solid AlN favoured", "175 °C": "no growth of RuAl, with solid AlN favoured; the co-reactant by itself, from the clean face, goes on depositing its own metal", "200 °C": "no growth of RuAl, with solid C favoured; the co-reactant by itself, from the clean face, goes on depositing its own metal", "225 to 425 °C": "no growth of RuAl, with solid C favoured", "450 to 500 °C": "no growth of RuAl, with solid C favoured; the co-reactant by itself, from the clean face, goes on depositing its own metal", "525 to 650 °C": "the cycles deposit an excess of the co-reactant's metal, with solid C favoured; the co-reactant by itself, from the clean face, goes on depositing its own metal"}, "°C": [100, 150, 200, 250, 300, 350, 400], "Ru in a cycle": [0, 0, 0, 0, 0, 0, 0], "Al in a cycle": [0, 0, 0.0074, 0.012, 0.027, 0.032, 0.047], "Ru from the precursor alone, with no sink for its carbon": [0.0073, 0, 0.019, 0, 0, 0, 0], "Ru from the precursor alone, if its residues can form solids, and its carbon graphite, with no barrier": [0.0073, 0, 0.1, 1.1, 9.0, 40, 20], "atoms from Al(CH3CH(CH2)CH3)3 alone, in one dose after a long exposure of the clean face": [0, 0, 0.15, 0.029, 0.018, 0.021, 0.029], "still_changing_in_the_last_cycle": "175 to 200 and 300 to 375 °C", "C left in broken ligands by its first dose": [4.7, 5.9, 9.8, 8.8, 12, 12, 12], "at_400_°C_where_the_cycles_give_no_growth": {"left_on_each_nm2": {"Al*": 14, "CCC*": 5.3, "Al(CH3CH(CH2)CH3)*": 3.1}}}, "optB88-vdW": {"outcomes": {"50 to 125 °C": "no growth of RuAl, with solid C favoured", "150 °C": "no growth of RuAl, with solid AlN favoured", "175 to 375 °C": "no growth of RuAl, with solid C favoured", "400 to 425 °C": "no growth of RuAl, with solid C favoured; the co-reactant by itself, from the clean face, goes on depositing its own metal", "450 to 650 °C": "the cycles deposit an excess of the co-reactant's metal, with solid C favoured; the co-reactant by itself, from the clean face, goes on depositing its own metal"}, "°C": [100, 150, 200, 250, 300, 350, 400], "Ru in a cycle": [0, 0.011, 0, 0, 0, 0, 0], "Al in a cycle": [0, 0.035, 0.0071, 0.018, 0.022, 0.051, 0.3], "Ru from the precursor alone, with no sink for its carbon": [0, 0.012, 0, 0.016, 0, 0, 0], "Ru from the precursor alone, if its residues can form solids, and its carbon graphite, with no barrier": [0, 0.026, 0.53, 0.26, 1.4, 6.6, 48], "atoms from Al(CH3CH(CH2)CH3)3 alone, in one dose after a long exposure of the clean face": [0, 0, 0.12, 0.032, 0.026, 0.049, 0.38], "still_changing_in_the_last_cycle": "150 to 300 °C", "C left in broken ligands by its first dose": [5.7, 9.3, 5.8, 5.2, 5.7, 10, 11], "at_400_°C_where_the_cycles_give_no_growth": {"left_on_each_nm2": {"Al*": 14, "CCC*": 5.2, "Al(CH3CH(CH2)CH3)*": 2.0, "Al(Me-amd)*": 1.1}, "most_limiting_step": "The face is still slowly filling with N, of which the doses remove less than they bring."}}, "RPBE": {"outcomes": {"50 to 75 °C": "no growth of RuAl, with solid Al2O3 favoured", "100 to 175 °C": "no growth of RuAl, with solid AlN favoured", "200 to 600 °C": "no growth of RuAl, with solid C favoured", "625 to 650 °C": "no growth of RuAl, with solid C favoured; the co-reactant by itself, from the clean face, goes on depositing its own metal"}, "°C": [100, 150, 200, 250, 300, 350, 400], "Ru in a cycle": [0, 0, 0, 0, 0, 0, 0], "Al in a cycle": [0, 0.3, 0.18, 0.0074, 0.0088, 0.012, 0.026], "Ru from the precursor alone, with no sink for its carbon": [0, 0, 0, 0, 0, 0, 0], "Ru from the precursor alone, if its residues can form solids, and its carbon graphite, with no barrier": [0, 0, 0, 0.0075, 0, 0, 0], "still_changing_in_the_last_cycle": "125, 175 to 225, 450 to 500 and 550 to 650 °C", "C left in broken ligands by its first dose": [1.3, 0.54, 0.17, 0.061, 0.023, 0.0087, 0], "at_400_°C_where_the_cycles_give_no_growth": {"left_on_each_nm2": {"Al*": 14, "C*": 4.0, "Al(CH3CH(CH2)CH3)*": 1.3}}}, "rev-vdW-DF2, if every adsorbate crowds every other": {"50 to 650 °C": "no growth of RuAl, with solid C favoured"}}, "one_simulated_cycle": {"about": "Cycle 100 of rev-vdW-DF2's simulation at 400 °C, on each nm². Only the largest amounts are given.", "doses": [{"dose": "Ru(Me-amd)2(CO)2", "gases_given_off_less_taken_up": {}, "left_after_its_purge": {"Al*": 14, "CCC*": 5.3, "Al(CH3CH(CH2)CH3)*": 3.1, "Al(Me-amd)*": 0.081}, "change_in_solids": {}}, {"dose": "Al(CH3CH(CH2)CH3)3", "gases_given_off_less_taken_up": {"CH3C(CH2)CH3(g)": 0.33, "H2(g)": 0.16, "Al(CH3CH(CH2)CH3)3(g)": -0.11, "CH3CH(CH3)CH3(g)": 0.011}, "left_after_its_purge": {"Al*": 14, "CCC*": 5.3, "Al(CH3CH(CH2)CH3)*": 3.1, "Al(Me-amd)*": 0.081}, "change_in_solids": {"Al(s)": 0.11}}]}, "simulated_window_up_to_400_°C": {"rev-vdW-DF2": "none", "r²SCAN+rVV10": "none", "optB88-vdW": "none", "RPBE": "none", "agreement": "No functional has one.", "rev-vdW-DF2, if every adsorbate crowds every other": "none"}}